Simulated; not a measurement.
{"formula": "V3PdAu", "space_group": "I4mm", "property": "altermagnetism and spin splitting", "method": {"name": "r²SCAN", "program": "dft", "known_error": "Its classing of a given order agreed with a second analysis for all 137 antiferromagnets in our tests, so it is as sure as the calculated order and structure."}, "notes": ["In the calculated order, spins are opposed in all of the V1–V2 pairs at 2.81 Å and in all of the V1–V1 pairs at 3.06 Å. An element's sites are numbered as they come in the structure. The real crystal's pattern can be another.", "The values leave out spin–orbit coupling."], "caution": "The crystal's structure or ground state is in some doubt; see the notes after the results.", "structure": {"cell": {"a": 3.056, "c": 15.635}, "sites": [["V", "2a", 0, 0, 0], ["V", "2a", 0, 0, 0.1799], ["V", "2a", 0, 0, 0.5888], ["Pd", "2a", 0, 0, 0.775], ["Au", "2a", 0, 0, 0.3945]], "relaxed_in": "r²SCAN", "starting_structure": "a calculated one from the Open Quantum Materials Database"}, "values": {"is_altermagnet": false, "largest_spin_moment_within_a_sphere_μB": 1.4}, "ground_state": {"method": "r²SCAN", "program": "dft", "energy_above_hull_meV_per_atom": 0, "magnetic_order": "antiferromagnetic"}, "notes_on_the_results": {"notes": ["It isn't an altermagnet, since a translation takes one spin's atoms to the other's, which makes the two spins' bands the same at every k-point. None of the orders that were searched is one.", "The remaining notes are on the crystal's structure and ground state.", "Only some starts reach its moments, and DFT often gives such a metal moments that the real one lacks, so this one's may not be real."]}}